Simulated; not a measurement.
{"formula": "VPd4Pt3", "space_group": "Immm", "property": "altermagnetism and spin splitting", "method": {"name": "r²SCAN", "program": "dft", "known_error": "Its classing of a given order agreed with a second analysis for all 137 antiferromagnets in our tests, so it is as sure as the calculated order and structure."}, "notes": ["The values leave out spin–orbit coupling.", "The remaining notes are on the crystal's structure and ground state.", "r²SCAN can give a metal moments that are too large, or that the real one lacks, and can choose the wrong order."], "structure": {"cell": {"a": 3.88, "b": 3.917, "c": 15.596}, "sites": [["V", "2a", 0, 0, 0], ["Pd", "4i", 0, 0, 0.2522], ["Pd", "4j", 0.5, 0, 0.1217], ["Pt", "2c", 0.5, 0.5, 0], ["Pt", "4j", 0.5, 0, 0.3803]], "relaxed_in": "r²SCAN", "starting_structure": "a calculated one from the Alexandria database"}, "values": {"is_altermagnet": false, "largest_spin_moment_within_a_sphere_μB": 1.34}, "ground_state": {"method": "r²SCAN", "program": "dft", "energy_above_hull_meV_per_atom": 0, "magnetic_order": "antiferromagnetic"}, "notes_on_the_results": {"notes": ["In the calculated order, spins are opposed in all of the V–V pairs at 3.88 Å and in all at 3.92 Å. The real crystal's pattern can be another.", "It isn't an altermagnet, since a translation takes one spin's atoms to the other's, which makes the two spins' bands the same at every k-point. None of the orders that were searched is one."]}}